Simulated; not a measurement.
{"formula": "SrMg2Pt3", "space_group": "P6/mmm", "property": "Bader charges", "method": {"name": "r²SCAN, with Bader's analysis of the density", "program": "our DFT code", "known_error": "In our tests on over 100 crystals, our DFT code's and VASP's mean charges of an element differed by 0.01 e in the median, and by about 0.3 e at most, in perchlorates, where our DFT code's match a calculation with all the electrons."}, "notes": ["A Bader charge is not an oxidation state: in a salt it's usually smaller, and in an alloy it also counts how the atoms share the space.", "Our own script averages the atoms' charges, and gives any maximum of the density on a bond between two like atoms of a non-metal or metalloid to those atoms.", "Electrons between the atoms, as in an electride, count as an atom's unless the density has a maximum there.", "The values leave out spin–orbit coupling."], "structure": {"cell": {"a": 5.721, "c": 4.108}, "sites": [["Sr", "1a", 0, 0, 0], ["Mg", "2c", "1/3", "2/3", 0], ["Pt", "3g", 0.5, 0, 0.5]], "relaxed_in": "r²SCAN", "starting_structure": "a calculated one from the Alexandria database"}, "values": {"mean_charges_e": {"Sr": 1.41, "Mg": 1.56, "Pt": -1.51}, "mean_basin_volumes_Å3": {"Sr": 19.0, "Mg": 5.7, "Pt": 28.7}}, "ground_state": {"method": "r²SCAN", "program": "our DFT code", "energy_above_hull_meV_per_atom": 77, "magnetic_order": "none"}, "run_times": {"this_property": ["Our DFT code, r²SCAN single point with Bader charges (6 atoms, 972 k-points): 14 s on 4 vCPUs (AMD EPYC)."]}}